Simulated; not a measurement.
{"formula": "Fe3TiV2(PO4)6", "space_group": "P1", "property": "relaxed structure and formation energy", "method": {"name": "r²SCAN+U (U = 2.5 eV on Fe, 1.4 eV on Ti and 1 eV on V)", "program": "dft", "known_error": "On oxides and halides with a U in our tests, it missed measured formation enthalpies by 0.03 eV per atom and volumes by 1% on average. Its competing phases and elements may have used any of our builds. Put on one zero, their energies agreed within 0.13 meV per atom in nine of ten, but about one magnetic run in fifty ended in another state."}, "notes": ["A learned potential took the relaxation's first steps, and DFT finished it. No distortion of lower symmetry was looked for, except any that an order of spins or orbitals brings, so the crystal may be unstable against one.", "The hull is built from a list of measured and predicted phases of these elements, in the same method. Most of those were relaxed by a learned potential and then loosely by DFT, which in a few left the potential's cell as it was.", "The energies of the metals with a U, and of O₂, F₂ and Cl₂, each have a shift that is fitted to measured formation enthalpies.", "A label such as Fe1 counts that element's sites, in the structure's order.", "The formation energy is relative to Fe's fitted energy, Ti's fitted energy, V's fitted energy, black P (measured enthalpies usually start from red P or else from white P, which lies higher) and O₂'s fitted energy.", "In our tests on oxides, the gap in r²SCAN with a U missed measured ones by 0.5 eV on average, and was about as often too wide as too narrow.", "r²SCAN+U can choose the wrong magnetic order, or give one to a crystal that really has none.", "With a U, an order of the d orbitals can distort a crystal far more than it really does."], "caution": "Some of these results are doubtful; see the notes after them.", "structure": {"cell": {"a": 8.386, "b": 8.403, "c": 8.433, "alpha": 61.19, "beta": 61.25, "gamma": 61.38}, "sites": [["Fe", "1a", 0, 0, 0], ["Fe", "1a", 0.2122, 0.2094, 0.2077], ["Fe", "1a", 0.7102, 0.7076, 0.7043], ["Ti", "1a", 0.4983, 0.4981, 0.4956], ["V", "1a", 0.3543, 0.353, 0.351], ["V", "1a", 0.8549, 0.853, 0.851], ["P", "1a", 0.105, 0.8094, 0.3991], ["P", "1a", 0.3078, 0.6058, 0.8964], ["P", "1a", 0.4027, 0.1037, 0.8083], ["P", "1a", 0.6077, 0.8997, 0.3046], ["P", "1a", 0.8122, 0.4021, 0.102], ["P", "1a", 0.8996, 0.3055, 0.604], ["O", "1a", 0.0404, 0.8448, 0.2419], ["O", "1a", 0.0979, 0.2879, 0.4496], ["O", "1a", 0.1071, 0.7623, 0.9014], ["O", "1a", 0.1785, 0.9629, 0.3555], ["O", "1a", 0.2459, 0.0363, 0.8452], ["O", "1a", 0.2621, 0.6076, 0.421], ["O", "1a", 0.2912, 0.4504, 0.0939], ["O", "1a", 0.3588, 0.177, 0.9609], ["O", "1a", 0.3611, 0.533, 0.7357], ["O", "1a", 0.4239, 0.2601, 0.6063], ["O", "1a", 0.4516, 0.0969, 0.2871], ["O", "1a", 0.4607, 0.6811, 0.8525], ["O", "1a", 0.5349, 0.7379, 0.3576], ["O", "1a", 0.604, 0.9451, 0.796], ["O", "1a", 0.6094, 0.4243, 0.2572], ["O", "1a", 0.6799, 0.8574, 0.4584], ["O", "1a", 0.7391, 0.3579, 0.5307], ["O", "1a", 0.7662, 0.904, 0.1069], ["O", "1a", 0.8022, 0.6021, 0.9412], ["O", "1a", 0.8493, 0.2453, 0.0357], ["O", "1a", 0.8554, 0.4586, 0.6782], ["O", "1a", 0.9026, 0.1061, 0.7626], ["O", "1a", 0.945, 0.7976, 0.5975], ["O", "1a", 0.9649, 0.3593, 0.1756]], "relaxed_in": "r²SCAN+U (U = 2.5 eV on Fe, 1.4 eV on Ti and 1 eV on V)", "before_relaxation": {"source": "a calculated one from the Materials Project", "space_group": "R3", "cell": {"a": 8.66, "c": 20.687}, "sites": [["Fe", "3a", 0, 0, 0], ["Fe", "3a", 0, 0, 0.2079], ["Fe", "3a", 0, 0, 0.4991], ["Ti", "3a", 0, 0, 0.7079], ["V", "3a", 0, 0, 0.3545], ["V", "3a", 0, 0, 0.8543], ["P", "9b", 0.0003, 0.7039, 0.1034], ["P", "9b", 0.0366, 0.3699, 0.2697], ["O", "9b", 0.0057, 0.8036, 0.1651], ["O", "9b", 0.0118, 0.1948, 0.6634], ["O", "9b", 0.0116, 0.8338, 0.7779], ["O", "9b", 0.0174, 0.1832, 0.2814], ["O", "9b", 0.141, 0.4626, 0.2091], ["O", "9b", 0.1405, 0.6778, 0.7091], ["O", "9b", 0.1657, 0.4855, 0.5954], ["O", "9b", 0.1656, 0.6785, 0.0947]]}}, "values": {"formation_energy_eV_per_atom": -2.416, "energy_above_hull_meV_per_atom": 45, "band_gap_eV": 0.11, "gap_is_direct": false, "least_direct_gap_eV": 0.13, "density_g_per_cm3": 3.41, "volume_Å3_per_atom": 12.01, "magnetic_order": "ferrimagnetic", "kind_of_order_is_decided_in_this_method": false, "net_moment_μB_per_formula_unit": 0.0, "dimensions_of_bonding": 3, "is_polar": true, "nearest_neighbours_Å": {"P–O": 1.5, "Ti–O": 1.87, "Fe–O": 1.91, "V–O": 2.06}, "neighbours": {"Fe1 and Fe3": "6 O at 1.91 to 2.16 Å [FeO₆ octahedron, uneven bonds, angles 73 to 102°]", "Fe2": "6 O at 1.91 to 2.08 Å [FeO₆ octahedron, angles 79 to 100°]", "Ti": "6 O at 1.87 to 2.03 Å [TiO₆ octahedron, angles 79 to 98°]", "V1": "6 O at 2.14 to 2.18 Å", "V2": "6 O at 2.06 to 2.11 Å [VO₆ octahedron, angles 75 to 105°]", "P1, P2, P3, P4, P5 and P6": "4 O at 1.50 to 1.56 Å", "O1, O4, O5, O8, O12, O16, O20, O21 and O24": "1 P at 1.50 to 1.52 Å and 1 Fe at 1.91 to 1.92 Å (P–O–Fe 150 to 152°)", "O2, O3, O7, O11, O14, O18, O19, O22 and O23": "1 P at 1.53 to 1.56 Å, 1 Fe at 2.06 to 2.16 Å and 1 V at 2.06 to 2.15 Å", "O6, O10 and O15": "1 P at 1.56 Å, 1 Ti at 2.02 to 2.03 Å and 1 V at 2.17 to 2.18 Å", "O9, O13 and O17": "1 P at 1.54 Å and 1 Ti at 1.87 to 1.88 Å (P–O–Ti 155 to 156°)"}, "shortest_distances_of_other_pairs_Å": {"Fe–V": 2.92, "Ti–V": 2.95}, "lowest_mixture_of_other_formulas": [{"formula": "Fe7(PO4)6", "space_group": "P-1", "share_of_atoms": 0.385, "formation_energy_eV_per_atom": -2.199, "structure_is_from": "the Materials Project"}, {"formula": "VPO4", "space_group": "Cmcm", "share_of_atoms": 0.25, "formation_energy_eV_per_atom": -2.574, "structure_is_from": "the Materials Project"}, {"formula": "TiP2O7", "space_group": "P2_1/c", "share_of_atoms": 0.139, "formation_energy_eV_per_atom": -2.761, "structure_is_by_analogy": true}, {"formula": "FeTi4(PO4)6", "space_group": "R-3", "share_of_atoms": 0.121, "formation_energy_eV_per_atom": -2.76, "structure_is_from": "the Materials Project"}, {"formula": "Fe(VO)2(PO4)2", "space_group": "P2_1/c", "share_of_atoms": 0.104, "formation_energy_eV_per_atom": -2.411, "structure_is_by_analogy": true}], "energy_above_that_mixture_meV_per_atom": 45}, "notes_on_the_results": {"notes": ["The crystal's structure is within 0.1 Å of space group R3.", "The crystal's relaxation began in space group R3 with 36 atoms in the primitive cell, and didn't keep that symmetry.", "Through its 6 O, each Fe shares a face with 1 V, and corners with 6 P. Through its 6 O, Ti shares a face with 1 V, and corners with 6 P. Through its 6 O, V1 shares faces with 1 Fe and 1 Ti, and corners with 6 P. Through its 6 O, V2 shares faces with 2 Fe, and corners with 6 P. Through its 4 O, each P shares corners with 3 Fe, 1 Ti and 2 V.", "No other structure of this formula was found to lie lower.", "The magnetic order is undecided, since the lowest states are too close to rank with confidence.", "Occupations of the d shells' natural orbitals, out of 1 for each spin, with U = 2.5 eV on Fe and 1.4 eV on Ti and 1 eV on V: Fe2, majority 1.00, 0.99 × 4 and minority 0.21 × 2, 0.11, 0.10, 0.09; Fe1, majority 1.00, 0.99 × 4 and minority 0.21 × 2, 0.11 × 2, 0.08; Fe3, majority 1.00, 0.99 × 4 and minority 0.22, 0.21, 0.11 × 2, 0.08; Ti, majority 0.27 × 2, 0.18 × 2, 0.16 and minority 0.27 × 2, 0.17 × 2, 0.14. Other sites are left out.", "The electrons with a U may settle in several states, and this is the lowest that a search found in this cell. The orbitals with a U have less symmetry than the starting structure, and the atoms were free to follow.", "The band gap is indirect, from the zone-boundary point k = (0.5, 0.5, 0) to the zone-boundary point k = (0, 0, 0.5). Both edges of the gap belong to the spin of the negative moments. The least direct gap within one spin lies at the zone-boundary point k = (0.5, 0.5, 0). Here k is in the reciprocal axes of the conventional cell."]}, "run_times": {"relaxation_and_ground_state": ["The learned potential PET-OMat, first guess at the structure, which DFT may not use (36 atoms): 11 s on 4 vCPUs (AMD EPYC).", "r²SCAN+U single point, 2 runs (36 atoms, 3×3×3 k-mesh, spin-polarised): 36 s to 1.9 min each on 16 vCPUs (AMD EPYC).", "r²SCAN+U search for the lowest filling of the orbitals, 3 runs (36 atoms, spin-polarised, light settings): from 1.8 min (8 k-points) to 25 min (9 k-points) on 4 vCPUs (AMD EPYC), summing to 46 min.", "r²SCAN+U single point, 54 runs: from 27 s (36 atoms, 3×3×3 k-mesh, spin-polarised, light settings) to 8.4 min (72 atoms, 108 k-points, spin-polarised) on 16 vCPUs, summing to 1.8 h.", "r²SCAN+U relaxation, 10 runs (spin-polarised): from 5.2 min (36 atoms, 98 k-points, 8 steps) to 48 min (72 atoms, 60 k-points, 20 steps) on 16 vCPUs, summing to 2.3 h.", "r²SCAN+U single point with band energies, 2 runs (36 atoms, 6×6×6 k-mesh, spin-polarised): 3.8 min (bands at 46 k-points) and 5.9 min (bands at 229 k-points) on 16 vCPUs.", "Together these used 71 vCPU-hours."]}}